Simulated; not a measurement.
{"material": "amorphous Si₃₅B₂₈Ca₂₂Al₁₅ oxide", "family": "silicate glasses and oxynitrides", "design": {"base": "Si", "second": "B", "second_percent": 28, "third": "Al", "third_percent": 15, "fourth": "Ca", "fourth_percent": 22, "nitrogen": 0}, "nominal_atomic_percent": {"Al": 5.85, "B": 10.92, "Ca": 8.58, "O": 61.01, "Si": 13.65}, "method": "One cell of this glass, which learned potentials quenched from the melt and DFT then relaxed. One cell's values scatter about the glass's. Springs kept the hot anions from pairing. So fast a quench leaves more disorder than a real glass has, and the composition may really crystallise or unmix. VASP then calculated the cells in r²SCAN+rVV10 at one k-point, without spin. A cell counts as relaxed if no force is over 0.15 eV/Å. A learned potential proposes how the ions follow a strain or a field, and directions in which it slides are pinned. That can leave one cell's modulus a fifth too high. The moduli are Voigt's averages, an upper bound. Neighbours are counted within 1.32 times the cation's usual distance to its three nearest anions, and their means are over the cations. The mean bond length averages each kind of bond's median. The formation energy is from the elements' crystals and molecules, whose runs had their own cutoff and k-meshes, with no correction. The electrons' responses are plain r²SCAN's. The spectrum is of independent electrons on a finer mesh, with the empty bands raised by HSE06's shift. Tauc's line is fitted where α is 30,000 to 200,000 per cm, and no gap is given where it ends well below the cells' lowest transitions. The index is at 633 nm, from ε∞ in a finite field, with that spectrum's dispersion.", "check_against_measurements": {"summary": "Against measurements on dense films and bulk glasses of oxides and oxynitrides, this method's mean error, and its root-mean-square error in a change, were: density 1% low and 5% (45 cases); Young's modulus 18% low and 21% (29 cases); index 1% high and 3% (34 cases); dielectric constant κ 3% low and 37% (76 cases); Tauc gap 13% low and 23% (31 cases, and 1 with no value). Over amorphous materials of all sorts, they were 1% high and 2% for 50 bond lengths, and 1% high and 13% for 53 coordination numbers. No formation energy or thermal conductivity was compared.", "properties": {"density": {"bar": "met", "least_change_taken_as_resolved": "12%"}, "Young's modulus": {"bar": "missed, with an error in a change of 21% (23% among films), against a bar of 11% and 64% for predicting no change", "least_change_taken_as_resolved": "26%"}, "refractive index": {"bar": "missed, with an error in a change of 4.1% among films, against a bar of 3.5% and 19% for predicting no change", "least_change_taken_as_resolved": "7%"}, "dielectric constant κ": {"bar": "missed, with an error in a change of 37% (45% among films), against a bar of 15% and 90% for predicting no change", "least_change_taken_as_resolved": "57%"}, "Tauc gap": {"bar": "missed, with an error in a change of 23%, against a bar of 9% and 39% for predicting no change", "least_change_taken_as_resolved": "26%"}, "mean bond length": {"bar": "missed, with an error in a change of 2.7% among films, against a bar of 2% and 22% for predicting no change", "least_change_taken_as_resolved": "4%"}, "mean coordination number": {"bar": "missed, with an error in a change of 13% (15% among films), against a bar of 10% and 69% for predicting no change", "least_change_taken_as_resolved": "17%"}}}, "atoms_in_the_cell": {"Al": 5, "B": 11, "Ca": 9, "O": 61, "Si": 14}, "density_g_per_cm3": 2.309, "youngs_modulus_gpa": 47.338, "mean_coordination": 4.128, "mean_bond_length_angstrom": 1.837, "formation_energy_ev_per_atom": -2.992, "static_dielectric_constant": 5.691, "refractive_index": 1.518, "tauc_gap_ev": 6.997, "bulk_modulus_gpa": 27.57, "shear_modulus_gpa": 19.499, "electronic_dielectric_constant": 2.274, "hse06_gap_between_levels_at_gamma_ev": 5.812, "failures": [], "structure_from_the_learned_potential": {"cubic_cell_side_angstrom": 11.293, "positions_angstrom": {"Al": [[9.898, 4.069, 2.315], [5.063, 6.595, 3.264], [10.812, 10.102, 1.396], [3.132, 10.527, 1.604], [4.18, 6.051, 8.532]], "B": [[7.1, 1.545, 5.165], [4.022, 8.876, 8.197], [5.503, 9.062, 2.029], [2.844, 10.86, 9.257], [3.564, 1.252, 10.828], [10.042, 9.862, 7.8], [0.237, 1.298, 5.093], [7.12, 8.222, 10.356], [5.128, 4.853, 10.192], [9.216, 3.275, 8.811], [8.247, 2.171, 10.806]], "Ca": [[6.779, 4.34, 6.984], [10.57, 7.538, 3.819], [9.241, 1.265, 7.143], [8.4, 1.071, 2.057], [4.082, 7.591, 11.281], [2.122, 7.368, 5.712], [7.753, 5.88, 0.906], [11.187, 0.887, 10.023], [10.294, 4.362, 5.905]], "O": [[11.078, 6.26, 8.564], [10.453, 11.049, 8.198], [10.822, 8.727, 7.81], [4.851, 7.833, 2.072], [4.834, 10.139, 1.617], [0.27, 0.37, 1.154], [8.228, 3.15, 9.837], [0.133, 9.359, 2.82], [1.581, 7.582, 10.066], [10.395, 2.398, 2.385], [5.254, 2.831, 2.033], [1.71, 2.111, 2.687], [3.822, 10.157, 8.641], [7.931, 9.024, 11.125], [4.647, 7.418, 4.726], [5.445, 4.683, 8.885], [10.512, 2.06, 5.531], [6.656, 8.312, 6.395], [8.709, 9.753, 7.292], [1.649, 4.149, 4.321], [6.843, 9.125, 2.304], [5.078, 6.216, 6.963], [1.139, 9.161, 5.177], [4.228, 7.838, 9.02], [5.88, 4.394, 11.283], [10.325, 2.52, 8.8], [6.112, 3.838, 4.316], [9.108, 10.261, 1.75], [1.131, 5.004, 10.315], [8.754, 7.136, 7.536], [3.997, 5.59, 10.359], [3.068, 0.88, 9.576], [0.068, 0.143, 4.371], [7.083, 2.086, 0.361], [11.133, 9.323, 11.172], [8.986, 7.585, 1.883], [3.117, 0.697, 0.654], [10.737, 5.095, 3.455], [2.41, 5.998, 8.103], [8.243, 4.972, 5.159], [6.744, 6.084, 3.124], [10.254, 4.704, 0.704], [1.459, 6.718, 3.677], [4.19, 5.093, 3.025], [2.464, 9.229, 0.529], [9.21, 1.331, 11.132], [6.439, 7.208, 10.918], [4.531, 2.237, 10.8], [1.632, 10.285, 9.582], [8.849, 3.942, 7.684], [2.399, 10.599, 3.172], [0.726, 2.758, 0.317], [7.036, 8.515, 8.998], [7.294, 1.075, 4.024], [8.186, 4.095, 2.567], [3.806, 2.68, 4.202], [1.386, 4.892, 1.676], [4.05, 8.666, 6.827], [10.917, 6.675, 6.014], [7.074, 1.949, 6.369], [1.57, 1.717, 5.306]], "Si": [[7.391, 4.782, 3.844], [1.1, 5.252, 3.245], [2.199, 2.62, 4.141], [5.191, 7.638, 6.205], [0.481, 1.856, 1.686], [10.389, 7.201, 7.432], [8.216, 8.927, 1.456], [0.533, 4.397, 0.367], [1.056, 10.148, 3.943], [1.259, 6.202, 9.234], [1.33, 9.075, 10.67], [7.769, 8.439, 7.573], [4.792, 3.641, 3.358], [5.652, 2.849, 0.481]]}}, "structure_relaxed_by_dft": {"cubic_cell_side_angstrom": 11.258, "positions_angstrom": {"Al": [[9.876, 4.031, 2.305], [5.018, 6.566, 3.222], [10.77, 10.03, 1.407], [3.11, 10.51, 1.618], [4.177, 6.036, 8.499]], "B": [[7.082, 1.631, 5.113], [4.019, 8.859, 8.183], [5.462, 9.038, 2.029], [2.805, 10.826, 9.237], [3.525, 1.262, 10.794], [10.026, 9.855, 7.768], [0.197, 1.292, 5.096], [7.068, 8.164, 10.302], [5.122, 4.847, 10.172], [9.235, 3.335, 8.817], [8.261, 2.214, 10.792]], "Ca": [[6.782, 4.384, 6.962], [10.507, 7.474, 3.793], [9.173, 1.316, 7.176], [8.37, 1.046, 2.042], [4.013, 7.541, 11.253], [2.12, 7.326, 5.679], [7.769, 5.805, 0.816], [11.191, 0.9, 9.985], [10.269, 4.351, 5.867]], "O": [[11.04, 6.252, 8.565], [10.433, 11.048, 8.159], [10.797, 8.711, 7.785], [4.781, 7.819, 2.054], [4.818, 10.141, 1.646], [0.277, 0.324, 1.157], [8.269, 3.249, 9.876], [0.106, 9.308, 2.85], [1.604, 7.526, 10.068], [10.369, 2.363, 2.376], [5.228, 2.791, 2.035], [1.707, 2.094, 2.701], [3.802, 10.136, 8.639], [7.87, 8.968, 11.084], [4.617, 7.39, 4.691], [5.473, 4.698, 8.866], [10.43, 2.055, 5.528], [6.658, 8.278, 6.33], [8.681, 9.737, 7.274], [1.666, 4.147, 4.321], [6.809, 9.056, 2.303], [5.068, 6.208, 6.931], [1.148, 9.137, 5.209], [4.223, 7.813, 8.999], [5.858, 4.388, 0.019], [10.328, 2.551, 8.798], [6.103, 3.838, 4.299], [9.064, 10.203, 1.736], [1.151, 4.942, 10.258], [8.74, 7.114, 7.497], [3.963, 5.551, 10.319], [2.985, 0.894, 9.552], [0.039, 0.134, 4.379], [7.078, 2.098, 0.356], [11.075, 9.222, 11.16], [8.962, 7.522, 1.858], [3.093, 0.706, 0.662], [10.722, 5.06, 3.437], [2.406, 5.984, 8.058], [8.237, 5.006, 5.111], [6.7, 6.07, 3.068], [10.244, 4.652, 0.691], [1.465, 6.712, 3.629], [4.153, 5.056, 3.008], [2.447, 9.213, 0.544], [9.204, 1.338, 11.09], [6.394, 7.136, 10.852], [4.523, 2.221, 10.754], [1.601, 10.224, 9.554], [8.847, 3.974, 7.678], [2.364, 10.576, 3.175], [0.756, 2.706, 0.314], [6.996, 8.472, 8.943], [7.243, 1.151, 3.972], [8.166, 4.086, 2.539], [3.799, 2.654, 4.223], [1.41, 4.848, 1.66], [4.058, 8.659, 6.807], [10.923, 6.642, 5.998], [7.081, 2.034, 6.32], [1.529, 1.725, 5.318]], "Si": [[7.369, 4.791, 3.804], [1.122, 5.232, 3.222], [2.192, 2.603, 4.157], [5.178, 7.626, 6.161], [0.493, 1.813, 1.688], [10.377, 7.182, 7.408], [8.175, 8.865, 1.448], [0.558, 4.344, 0.351], [1.036, 10.106, 3.964], [1.269, 6.165, 9.207], [1.313, 9.023, 10.653], [7.748, 8.414, 7.53], [4.772, 3.612, 3.355], [5.634, 2.836, 0.485]]}}, "run_times": ["melt and quench on the learned potential PET-MAD-S 1.6 (with VASP's single points, to correct its pressure), 6 runs (98 to 102 atoms): 2,841 to 8,185 s each on 4 vCPUs (AMD EPYC, Intel Xeon).", "r²SCAN+rVV10 relaxation in VASP, 6 runs (98 to 102 atoms): 354 to 1,032 s each on 16 vCPUs (AMD EPYC, Intel Xeon).", "r²SCAN response to a field in VASP, 4 runs (98 to 100 atoms): 1,713 to 2,471 s each on 16 vCPUs (AMD EPYC).", "r²SCAN+rVV10 force constants in VASP, 4 runs (98 to 100 atoms): 540 to 952 s each on 16 vCPUs (AMD EPYC, Intel Xeon).", "r²SCAN+rVV10 elastic constants in VASP, 6 runs (98 to 102 atoms): 854 to 1,527 s each on 16 vCPUs (AMD EPYC, Intel Xeon).", "HSE06 levels in VASP, 4 runs (98 to 100 atoms): 184 to 236 s each on 16 vCPUs (AMD EPYC).", "r²SCAN optical spectrum in VASP, 4 runs (98 to 100 atoms): 347 to 797 s each on 16 vCPUs (AMD EPYC, Intel Xeon).", "r²SCAN response to a field in VASP (again, by damped steps, as the Born charges had missed their sum rule), 2 runs (100 atoms): 1,430 to 1,923 s each on 16 vCPUs (AMD EPYC, Intel Xeon)."]}